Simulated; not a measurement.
{"formula": "MnThSe3", "space_group": "Cmcm", "property": "phonon spectrum", "method": {"name": "harmonic phonons by finite displacements in r²SCAN", "program": "The DFT code for the forces and phonopy 4.13 for the interpolation, with our own scripts for the force constants and sums", "known_error": "In our tests of r²SCAN on magnetic insulators, mostly with a U, the highest optical frequency at Γ, without any longitudinal shift, was typically 1% from the measured one and at worst 35% (17 crystals), and the entropy, which lacks the spins' part, up to 22% too low (4)."}, "notes": ["The force constants are from frozen waves at 8 distinct wavevectors, on a superlattice that is at least 8 Å across.", "Its magnetic state has less symmetry than its space group, as has any distortion that comes with it, which can split modes, and where it makes two kinds of one named point, the softer is listed.", "The LO–TO splitting is from Born charges and ε∞ found by perturbation theory with PBEsol+U, on the crystal as relaxed in PBEsol+U, with a U of 3.9 eV on Mn, so the longitudinal modes and the highest frequency are less sure than the rest.", "The optical frequencies at Γ are without the shift of the longitudinal modes.", "On a superlattice under 10 Å across the displacements may be off by 5% or more, since it has few of the long waves on which they rest.", "The sums over the modes are given whether or not the crystal survives to each temperature, and leave out anharmonicity, thermal expansion and the spins' part.", "An instability between the calculated wavevectors could be missed, as could a weak one to a uniform strain.", "The Debye temperature is that of a Debye spectrum with the same mean frequency, and can lie far from the usual one, which rests on the sound waves.", "The dispersion's lines are in the reciprocal axes of the conventional cell, and run from Γ up to the wave that doubles the primitive cell. A point with * is interpolated, which is least sure for the lowest branches, and can make a real mode imaginary. At ζ = 0 the longitudinal modes have their shift for that direction. On a superlattice under 10 Å across, a low mode with * can be off by half or more, as one was in our test of HfVGe. The moments make some equivalent directions unlike. Each line is only one of those, and its indices don't say which.", "Wavevectors q are in the reciprocal axes of the conventional cell. After ≡ comes the shortest equivalent one.", "The vibrations are calculated without spin–orbit coupling, which can shift them with such heavy atoms.", "The remaining notes are on the crystal's structure and ground state.", "A non-collinear magnetic order, of which none was calculated, may be lower.", "r²SCAN can choose the wrong magnetic order, or give one to a crystal that really has none."], "caution": "The crystal's structure or ground state is in some doubt; see the notes after the results.", "structure": {"cell": {"a": 4.056, "b": 12.742, "c": 9.34}, "sites": [["Mn", "4a", 0, 0, 0], ["Th", "4c", 0, 0.2502, 0.25], ["Se", "4c", 0, 0.9177, 0.25], ["Se", "8f", 0, 0.3566, 0.5586]], "relaxed_in": "r²SCAN", "starting_structure": "a measured one from the Crystallography Open Database"}, "values": {"has_imaginary_modes": false, "highest_frequency_cm-1": 254, "optical_frequencies_at_gamma_cm-1": [53, 54, 61, 73, 79, 93, 97, 112, 114, 115, 116, 122, 125, 131, 135, 136, 139, 141, 145, 146, 165, 165, 171, 180, 196, 214, 242], "highest_longitudinal_frequency_at_gamma_cm-1": 254, "frequencies_at_zone_boundary_cm-1": {"q = (1, 0, 0) ≡ (0, 1, 0)": [38, 44, 46, 49, 55, 56, 64, 68, 68, 103, 110, 115, 115, 117, 119, 124, 130, 134, 136, 143, 150, 151, 153, 155, 178, 186, 193, 197, 228, 241], "q = (0, 0, 1/2)": [38, 38, 39, 39, 56, 56, 70, 70, 109, 109, 114, 114, 118, 118, 126, 126, 130, 130, 131, 131, 143, 143, 158, 158, 174, 174, 185, 185, 243, 243], "q = (1, 0, 1/2) ≡ (0, 1, 1/2)": [45, 45, 48, 48, 56, 56, 57, 57, 101, 101, 118, 118, 120, 120, 122, 122, 128, 128, 140, 140, 149, 149, 150, 150, 175, 175, 193, 193, 237, 237], "q = (1/2, 1/2, 0)": [52, 55, 61, 67, 76, 77, 87, 88, 101, 105, 110, 113, 115, 122, 128, 128, 134, 136, 139, 139, 155, 157, 157, 164, 171, 176, 181, 189, 208, 240], "q = (1/2, 1/2, 1/2)": [56, 56, 62, 62, 85, 85, 87, 87, 101, 101, 110, 110, 117, 117, 125, 125, 136, 136, 153, 153, 154, 154, 160, 160, 166, 166, 176, 176, 231, 231]}, "dispersion_cm-1": {"(ζ, 0, 0)": {"ζ = 0": [0, 0, 0, 53, 61, 61, 73, 79, 93, 97, 112, 114, 115, 116, 122, 131, 135, 135, 139, 141, 145, 146, 165, 165, 171, 180, 196, 199, 214, 242], "ζ = 1/2*": [56, 56, 56, 64, 78, 80, 87, 89, 100, 102, 105, 113, 119, 122, 128, 130, 132, 135, 140, 148, 151, 152, 159, 164, 168, 174, 184, 189, 207, 240], "ζ = 1": [38, 44, 46, 49, 55, 56, 64, 68, 68, 103, 110, 115, 115, 117, 119, 124, 130, 134, 136, 143, 150, 151, 153, 155, 178, 186, 193, 197, 228, 241]}, "(0, ζ, 0)": {"ζ = 0": [0, 0, 0, 53, 54, 61, 73, 79, 93, 97, 114, 115, 116, 122, 125, 131, 135, 137, 139, 139, 141, 145, 146, 165, 171, 180, 191, 196, 227, 242], "ζ = 1/2*": [25, 28, 43, 48, 54, 62, 66, 70, 75, 100, 113, 115, 118, 120, 128, 130, 130, 131, 141, 141, 144, 147, 151, 160, 171, 187, 193, 194, 228, 242], "ζ = 1": [38, 44, 46, 49, 55, 56, 64, 68, 68, 103, 110, 115, 115, 117, 119, 124, 130, 134, 136, 143, 150, 151, 153, 155, 178, 186, 193, 197, 228, 241]}, "(0, 0, ζ)": {"ζ = 0": [0, 0, 0, 53, 54, 61, 73, 84, 94, 97, 112, 114, 115, 117, 122, 125, 131, 135, 137, 139, 145, 146, 165, 165, 171, 178, 180, 196, 214, 254], "ζ = 1/4*": [19, 20, 38, 50, 54, 59, 59, 89, 95, 104, 113, 115, 116, 117, 122, 126, 130, 134, 135, 140, 141, 145, 162, 164, 169, 177, 182, 188, 228, 251], "ζ = 1/2": [38, 38, 39, 39, 56, 56, 70, 70, 109, 109, 114, 114, 118, 118, 126, 126, 130, 130, 131, 131, 143, 143, 158, 158, 174, 174, 185, 185, 243, 243]}}, "density_of_states": {"bin_width_cm-1": 20, "percent_of_modes": [0, 2, 11, 8, 8, 15, 17, 16, 10, 6, 1, 4, 2]}, "mean_frequency_cm-1": 126, "mean_frequency_by_element_cm-1": {"Mn": 122, "Th": 92, "Se": 138}, "debye_temperature_of_the_mean_frequency_K": 241, "widest_gap_cm-1": 8, "branch_groups": [{"branches": 28, "range_cm-1": [0, 199], "kinetic_energy_percent": {"Se": 61, "Th": 21, "Mn": 17}}, {"branches": 2, "range_cm-1": [207, 254], "kinetic_energy_percent": {"Mn": 57, "Se": 41}}], "zero_point_energy_meV_per_atom": 23.3, "vibrational_free_energy_meV_per_atom": {"50 K": 22, "100 K": 17, "200 K": -8, "298 K": -44, "600 K": -200, "1000 K": -466}, "vibrational_entropy_J_per_K_mol_atoms": {"50 K": 5.7, "100 K": 16.0, "200 K": 30.8, "298 K": 40.2, "600 K": 57.3, "1000 K": 70.0}, "isochoric_heat_capacity_J_per_K_mol_atoms": {"50 K": 10.4, "100 K": 18.9, "200 K": 23.1, "298 K": 24.1, "600 K": 24.7, "1000 K": 24.9}, "isochoric_specific_heat_at_298_K_J_per_g_K": 0.23, "mean_on_site_force_constant_N_per_m": {"Mn": 60, "Th": 143, "Se": 96}, "rms_displacement_along_one_axis_at_298_K_Å": {"Mn": 0.135, "Th": 0.088, "Se": 0.091}, "rms_displacement_along_one_axis_at_0_K_Å": {"Mn": 0.057, "Th": 0.032, "Se": 0.042}, "rms_displacement_by_axis_at_298_K_Å": {"Mn": {"a": 0.168, "b": 0.128, "c": 0.101}, "Th": {"a": 0.073, "b": 0.098, "c": 0.091}, "Se": {"a": 0.091, "b": 0.094, "c": 0.087}}}, "ground_state": {"method": "r²SCAN", "program": "dft", "energy_above_hull_meV_per_atom": 6, "magnetic_order": "antiferromagnetic"}, "notes_on_the_results": {"notes": ["The zone's boundary is listed only where a wave doubles the cell. The softest mode there has 61% of its kinetic energy on Th and 39% on Se, and moves the atoms mostly along a. Th moves furthest.", "The forces are those of its calculated antiferromagnetic order at 0 K.", "The remaining notes are on the crystal's structure and ground state.", "Without a U, the gap in r²SCAN of a compound with moments on an open d shell can be several times too narrow."]}, "run_times": {"this_property": ["r²SCAN single point, 83 runs (spin-polarised): from 29 s (20 atoms, 48 k-points) to 2.3 min (40 atoms, 24 k-points) on 16 vCPUs (AMD EPYC), summing to 2.0 h.", "PBEsol+U single point (20 atoms, 20 k-points, spin-polarised): 36 s on 4 vCPUs (AMD EPYC).", "PBEsol+U single point, 2 runs (20 atoms, spin-polarised): 22 s (80 k-points) and 34 s (96 k-points) on 16 vCPUs (AMD EPYC).", "PBEsol+U relaxation (20 atoms, 40 k-points, spin-polarised, 6 steps): 32 s on 16 vCPUs (AMD EPYC).", "PBEsol+U single point with band energies, 3 runs (20 atoms, 80 k-points, spin-polarised): from 28 s (bands at 10 k-points) to 62 s (bands at 103 k-points) on 16 vCPUs (AMD EPYC), summing to 2.1 min.", "PBEsol+U DFPT permittivity and Born charges with their ground state (20 atoms, 48 k-points, further k-points of its own for the field's response, spin-polarised): 4.2 min on 16 vCPUs (AMD EPYC).", "phonopy, phonon spectrum and thermal properties from given force constants (10 atoms): 3 s on 4 vCPUs (AMD EPYC).", "phonopy, phonon density of states from given force constants (10 atoms): 2 s on 4 vCPUs (AMD EPYC).", "phonopy, phonon dispersion from given force constants (10 atoms): 2 s on 4 vCPUs (AMD EPYC).", "Together these used 34 vCPU-hours."]}}